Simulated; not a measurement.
{"formula": "K3GdBr6", "space_group": "C2", "property": "orbital make-up of the electronic states", "method": {"name": "r²SCAN+rVV10, with Löwdin's projections of the states", "program": "our DFT code", "known_error": "In our tests on 61 crystals, our DFT code and VASP agreed within 0.05 eV on a centre and 1 point on a share nine times in ten, but another choice of orbitals often changes a share by 10 to 60% of itself, and typically moves a centre by 0.1 eV, or by 0.3 for an early metal's d and 0.7 for a metal's p."}, "notes": ["Our DFT code projects the states on free atoms' orbitals, made orthogonal by Löwdin's method, and our own script averages over energy, so counts and shares are approximate.", "A shell's centre is the mean energy of the middle 80% of its filled states, over all its element's atoms, and its marks are the means around their 10% and 90% points. Its count includes its share of the bonds, so a formally empty shell has one too.", "r²SCAN puts Gd's filled 4f states about 3 eV too high, and its empty ones too low.", "Energies are from the valence-band top, and states are counted down to −12 eV, or −17 for K 3p, Gd 5d and Br 4p. A shell may have gaps between its marks, so its centre is a mean and needn't be a level. Weight in a distant band can pull a mark far out, and the centre too.", "The shares of the highest filled and the lowest empty state are means over any states that are degenerate with them. Those within 0.3 eV can differ, since a flatter band nearby can outweigh that state.", "The rest of the states lies in shells that aren't named, such as most elements' outer s, or in no orbital, as between the atoms. Most metals' empty p shells aren't projected on, so their neighbours' counts and shares take in part of that weight.", "The d shell of Gd is wide enough to take in part of the neighbours' states, so its weight in the filled states can be too high.", "These states are calculated without spin–orbit coupling, which would split Br 4p and Gd 4f.", "The remaining notes are on the crystal's structure and ground state.", "The gap of a halide in r²SCAN+rVV10 is typically 25 to 35% too narrow, by our tests.", "r²SCAN+rVV10 can choose the wrong magnetic order, or give one to a crystal that really has none."], "caution": "The crystal's structure or ground state is in some doubt; see the notes after the results.", "structure": {"cell": {"a": 8.008, "b": 13.444, "c": 7.681, "beta": 110.86}, "sites": [["K", "2a", 0, 0, 0], ["K", "2a", 0, 0.324, 0], ["K", "2b", 0, 0.8437, 0.5], ["Gd", "2a", 0, 0.6581, 0], ["Br", "4c", 0.2075, 0.6615, 0.7689], ["Br", "4c", 0.2223, 0.8084, 0.2252], ["Br", "4c", 0.2287, 0.5103, 0.2281]], "relaxed_in": "r²SCAN+rVV10", "starting_structure": "a calculated one, made by putting other elements into a structure from the Materials Project or the Crystallography Open Database and relaxing it with the learned potential PET-OMat"}, "values": {"filled_shells": {"K 3p": {"electrons_per_atom": 6.0, "centre_eV": -11.55, "lower_mark_eV": -11.8, "upper_mark_eV": -11.4}, "Gd 5d": {"electrons_per_atom": 1.7, "centre_eV": null, "lower_mark_eV": null, "upper_mark_eV": -1.0}, "Gd 4f": {"electrons_per_atom": 7.1, "centre_eV": -3.41, "lower_mark_eV": -3.4, "upper_mark_eV": -3.4}, "Br 4p": {"electrons_per_atom": 5.6, "centre_eV": -0.78, "lower_mark_eV": -1.5, "upper_mark_eV": -0.2}}, "shares_within_0.3_eV_of_the_valence_band_top_percent": {"Br 4p": 98, "the rest": 1}, "shares_within_0.3_eV_of_the_conduction_band_bottom_percent": {"Gd 4f": 98, "Br 4p": 1, "the rest": 1}, "shares_of_the_highest_filled_state_percent": {"Br 4p": 98, "Gd 4f": 1, "the rest": 1}, "shares_of_the_lowest_empty_state_percent": {"Gd 4f": 99, "the rest": 1}, "other_spins_edge_below_the_valence_band_top_eV": 0.05, "other_spins_edge_above_the_conduction_band_bottom_eV": 1.08, "top_and_bottom_have_opposite_spins": true}, "ground_state": {"method": "r²SCAN+rVV10", "program": "our DFT code", "energy_above_hull_meV_per_atom": 60, "magnetic_order": "ferromagnetic", "kind_of_order_is_decided_in_this_method": false}, "notes_on_the_results": {"notes": ["Part of Gd 5d lies far down, among the s bands, which pull its lower mark down to −13.0 eV, and can pull its centre too, which comes out at −2.45 eV, so neither is given as a value.", "The highest energy at which K 3p holds most of the states is −11.38 eV, and the next band begins 7.95 eV above that.", "The remaining notes are on the crystal's structure and ground state.", "The magnetic order is undecided, since the lowest states are too close to rank with confidence. The spins lie 7.7 Å or more apart and hardly couple, so they would be paramagnetic at all but the lowest temperatures."]}, "run_times": {"this_property": ["Our DFT code, r²SCAN+rVV10 single point with density of states (10 atoms, 4×4×4 k-mesh, 648-point k-mesh for the density of states, spin-polarised): 2.3 min on 16 vCPUs (Intel Xeon)."]}}